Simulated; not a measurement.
{"formula": "C16H22N8NiO10", "space_group": "P-1", "property": "Bader charges", "method": {"name": "r²SCAN+rVV10, with Bader's analysis of the density", "program": "our DFT code", "known_error": "In our tests on over 100 crystals, our DFT code's and VASP's mean charges of an element differed by 0.01 e in the median, and by about 0.3 e at most, in perchlorates, where our DFT code's match a calculation with all the electrons."}, "notes": ["Sites are numbered by element in the order of the structure's list, and are given only where an element's atoms differ by 0.05 e or more.", "A Bader charge is not an oxidation state: in a salt it's usually smaller, and in an alloy it also counts how the atoms share the space.", "Our own script averages the atoms' charges, and gives any maximum of the density on a bond between two like atoms of a non-metal or metalloid to those atoms.", "The remaining notes are on the crystal's structure and ground state.", "Without a U, the gap in r²SCAN+rVV10 of a compound with moments on an open d shell can be several times too narrow.", "r²SCAN+rVV10 can choose the wrong magnetic order, or give one to a crystal that really has none."], "caution": "The crystal's structure or ground state is in some doubt; see the notes after the results.", "values": {"mean_charges_e": {"Ni": 1.37, "C": 0.38, "O": -1.27, "N": -0.46, "H": 0.41}, "charges_of_unlike_sites_e": {"C1": 0.01, "C2": 1.07, "C3": -0.03, "C4": 0.29, "C5": -0.03, "C6": 0.0, "C7": 1.7, "C8": -0.01, "N1": -0.79, "N2": -0.93, "N3": -0.07, "N4": -0.06, "H1": 0.11, "H2": 0.12, "H3": 0.64, "H4": 0.24, "H5": 0.63, "H6": 0.64, "H7": 0.65, "H8": 0.1, "H9": 0.62, "H10": 0.62, "H11": 0.12}, "mean_basin_volumes_Å3": {"Ni": 8.8, "C": 9.7, "O": 16.8, "N": 12.3, "H": 3.5}}, "structure": {"cell": {"a": 7.38, "b": 7.385, "c": 10.656, "alpha": 95.58, "beta": 95.19, "gamma": 116.16}, "sites": [["Ni", "1a", 0, 0, 0], ["C", "2i", 0.019, 0.7193, 0.4006], ["C", "2i", 0.1021, 0.8475, 0.7531], ["C", "2i", 0.1098, 0.684, 0.2991], ["C", "2i", 0.1231, 0.7601, 0.5236], ["C", "2i", 0.3017, 0.6891, 0.3195], ["C", "2i", 0.3127, 0.7618, 0.5468], ["C", "2i", 0.3998, 0.6563, 0.2085], ["C", "2i", 0.4009, 0.7258, 0.4439], ["O", "2i", 0.1756, 0.2744, 0.9463], ["O", "2i", 0.2516, 0.9541, 0.0301], ["O", "2i", 0.3039, 0.6326, 0.0977], ["O", "2i", 0.4195, 0.7117, 0.8614], ["O", "2i", 0.4307, 0.346, 0.7709], ["N", "2i", 0.0382, 0.1304, 0.1881], ["N", "2i", 0.0316, 0.7989, 0.6279], ["N", "2i", 0.1562, 0.2096, 0.3895], ["N", "2i", 0.1961, 0.1671, 0.2791], ["H", "2i", 0.0306, 0.6537, 0.2029], ["H", "2i", 0.1298, 0.2848, 0.6158], ["H", "2i", 0.2267, 0.3996, 0.0084], ["H", "2i", 0.2442, 0.8583, 0.7982], ["H", "2i", 0.2426, 0.8332, 0.065], ["H", "2i", 0.278, 0.2943, 0.8884], ["H", "2i", 0.369, 0.0747, 0.0817], ["H", "2i", 0.3916, 0.7904, 0.6429], ["H", "2i", 0.3816, 0.6774, 0.9447], ["H", "2i", 0.4388, 0.5984, 0.8211], ["H", "2i", 0.4516, 0.2729, 0.5398]], "relaxed_in": "r²SCAN+rVV10", "starting_structure": "a measured one from the Crystallography Open Database"}, "ground_state": {"method": "r²SCAN+rVV10", "program": "our DFT code", "energy_above_hull_meV_per_atom": 211, "magnetic_order": "ferromagnetic", "kind_of_order_is_decided_in_this_method": false}, "notes_on_the_results": {"notes": ["The remaining notes are on the crystal's structure and ground state.", "The magnetic order is undecided, since the lowest states are too close to rank with confidence. The spins lie 7.4 Å or more apart and hardly couple, so they would be paramagnetic at all but the lowest temperatures."]}, "run_times": {"this_property": ["Our DFT code, r²SCAN+rVV10 single point with Bader charges (57 atoms, 90 k-points, spin-polarised): 79 s on 16 vCPUs (AMD EPYC)."]}}